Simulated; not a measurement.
{"formula": "CaZnOS", "space_group": "P6_3mc", "property": "the band gap in LAK, TASK, mTASK or HLE17, semilocal stand-ins for a hybrid", "method": {"name": "a meta-GGA made for gaps, starting from the crystal as relaxed in r²SCAN", "program": "VASP 6.6.1", "settings": {"functional": "TASK"}, "run_in": "TASK", "in_general": "Each meta-GGA is self-consistent on the ground state's structure and magnetic order, without spin–orbit coupling. Against measured gaps, our mean signed errors for s–p semiconductors and for insulators over 4.5 eV were: TASK +0.1 and −0.5 eV, mTASK +0.4 and +0.5, LAK −0.2 and −2.4, HLE17 −0.3 and −1.7, and r²SCAN −0.6 and −2.5. All were low for oxides with empty d shells, and TASK averaged −0.7 in oxides and fluorides. VASP gives the levels, and our own scripts find the band edges. Any check in GPAW calls Libxc through a wrapper of our own for LAK and HLE17, and makes some of its PAW files afresh."}, "structure": {"cell": {"a": 3.75, "c": 11.333}, "sites": [["Ca", "2b", "1/3", "2/3", 0], ["Zn", "2a", 0, 0, 0.229], ["O", "2a", 0, 0, 0.0616], ["S", "2b", "1/3", "2/3", 0.3107]], "relaxed_in": "r²SCAN", "starting_structure": "a calculated one from the Materials Project"}, "values": {"band_gap_in_TASK_in_eV": 4.63, "excess_of_the_least_direct_gap_over_the_band_gap_in_TASK_in_eV": 0}, "notes_on_the_results": {"notes": ["Band gap in TASK, by VASP, on the structure that r²SCAN gave: 4.63 eV, direct, at Γ.", "Band gap in r²SCAN itself, by our DFT code in the ground state: 3.39 eV, direct, at Γ."]}, "run_times": {"this_calculation": ["VASP, TASK ground state and band-edge search (8 atoms, 72 k-points): 2.6 min on 16 vCPUs (AMD EPYC)."]}}